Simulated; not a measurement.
{"formula": "ZnCoGeO4", "space_group": "P4_122", "property": "effective masses", "method": {"name": "r²SCAN+U without spin–orbit coupling or phonons, as the bare bands' conductivity masses, averaged over each edge's carriers at 300 K", "program": "The DFT code and BoltzTraP2 26.3.1", "known_error": "We have no test on magnets, whose masses depend strongly on the functional and the U."}, "notes": ["A carrier's mass is the harmonic mean over directions.", "The distance to the next band is the least at one k-point, among the states within 0.1 eV of the edge.", "The masses are averaged over magnetic domains.", "The moments are held in their order, which a real crystal may have lost at 300 K. Another order, even of nearly the same energy, can halve or double a heavy mass.", "These masses can depend strongly on the U, and with the same U two codes differed by a quarter in one of our tests. Real carriers in such a crystal may hop as small polarons, which are left out.", "The remaining notes are on the crystal's structure and ground state.", "In our tests on oxides, the gap in r²SCAN with a U missed measured ones by 0.5 eV on average, and was about as often too wide as too narrow.", "r²SCAN+U can choose the wrong magnetic order, or give one to a crystal that really has none."], "caution": "The crystal's structure or ground state is in some doubt; see the notes after the results.", "structure": {"cell": {"a": 5.956, "c": 8.266}, "sites": [["Zn", "4a", 0, 0.2438, 0], ["Co", "4c", 0.2507, 0.2507, 0.375], ["Ge", "4b", 0.5, 0.2487, 0], ["O", "8d", 0.0348, 0.2712, 0.7468], ["O", "8d", 0.2711, 0.4812, 0.9803]], "relaxed_in": "r²SCAN+U (U = 2.3 eV on Co)", "starting_structure": "a calculated one from the Open Quantum Materials Database"}, "values": {"electron_mass_mₑ": 0.33, "electron_density_of_states_mass_mₑ": 0.32, "effective_density_of_conduction_states_at_300_K_per_cm3": 4.6e+18, "distance_to_the_next_conduction_band_of_its_spin_eV": 0.87, "hole_mass_mₑ": 3.0, "hole_masses_by_direction_mₑ": {"in the ab plane": 2.1, "along c": 16}, "hole_density_of_states_mass_mₑ": 5.4, "effective_density_of_valence_states_at_300_K_per_cm3": 3.2e+20, "distance_to_the_next_valence_band_of_its_spin_eV": 0.0}, "ground_state": {"method": "r²SCAN+U", "program": "dft", "energy_above_hull_meV_per_atom": 30, "magnetic_order": "antiferromagnetic"}, "notes_on_the_results": {"notes": ["Two bands of one spin meet at the valence top, to within 5 meV.", "The magnetic cell is twice as large as the crystal's primitive cell. That folds the bands, so the next band can be the same one, brought from another wavevector.", "The remaining notes are on the crystal's structure and ground state.", "The crystal lies 30 meV per atom above another structure of this formula, one from OQMD in space group P4_122 too but with its atoms arranged differently."]}, "run_times": {"this_property": ["r²SCAN+U single point with band energies, 9 runs (56 atoms, 96 k-points, spin-polarised): from 69 s (bands at 26 k-points) to 12 min (bands at 160 k-points) on 16 vCPUs, summing to 59 min.", "BoltzTraP2, band interpolation and Boltzmann transport (56 atoms, 22 bands, 352 irreducible k-points): 13 s on 4 vCPUs (AMD EPYC).", "Together these used 16 vCPU-hours."]}}